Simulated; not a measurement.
{"formula": "CsAu(NH3)", "space_group": "C2/c", "property": "electric field gradients and quadrupole couplings", "method": {"name": "r²SCAN", "program": "dft", "known_error": "These runs use's own PAW data, which differ from the ground state's."}, "notes": ["The gradients are for atoms at rest. Vzz is the tensor's principal value of largest size. A coupling is the size of eQVzz/h, for the isotope's tabulated quadrupole moment Q (Stone, IAEA, INDC(NDS)-0833, 2021). A site's number counts its element's sites in the structure's order.", "Spin–orbit coupling is left out, which can move the gradients at and beside Au. In our tests it moved some heavy elements' by next to nothing, and Bi's in Bi₂Se₃ by over half.", "Our tests had no ²H, and no ¹⁴N in a molecule. Where water or a CH₃, NH₃ or NH₄ group turns, a measured coupling is an average, and can be far smaller.", "The remaining notes are on the crystal's structure and ground state.", "A crystal with this formula and space group has been made, but this one began from another, predicted structure, and needn't have the same arrangement of atoms."], "values": {"sites": {"Cs": {"Vzz_1e21_V_per_m2": -4.73, "asymmetry": 0.78, "isotope": "133Cs", "quadrupole_coupling_size_MHz": 0.392, "highest_NQR_line_MHz": 0.079}, "Au": {"Vzz_1e21_V_per_m2": 16.9, "asymmetry": 0.65, "Vzz_axis": "at 83° to the line to its nearest atom, an H", "isotope": "197Au", "quadrupole_coupling_size_MHz": 223, "highest_NQR_line_MHz": 119}, "N": {"Vzz_1e21_V_per_m2": -7.53, "asymmetry": 0.07, "isotope": "14N", "quadrupole_coupling_size_MHz": 3.72, "highest_NQR_line_MHz": 2.85}, "H1": {"Vzz_1e21_V_per_m2": 3.13, "asymmetry": 0.13, "isotope": "2H", "quadrupole_coupling_size_MHz": 0.217, "highest_NQR_line_MHz": 0.169}, "H2": {"Vzz_1e21_V_per_m2": 3.08, "asymmetry": 0.12, "isotope": "2H", "quadrupole_coupling_size_MHz": 0.213, "highest_NQR_line_MHz": 0.166}, "H3": {"Vzz_1e21_V_per_m2": 3.46, "asymmetry": 0.12, "isotope": "2H", "quadrupole_coupling_size_MHz": 0.239, "highest_NQR_line_MHz": 0.187}}}, "structure": {"cell": {"a": 7.624, "b": 7.011, "c": 16.614, "beta": 103.01}, "sites": [["Cs", "8f", 0.0731, 0.1244, 0.3949], ["Au", "8f", 0.099, 0.3746, 0.951], ["N", "8f", 0.2233, 0.2686, 0.751], ["H", "8f", 0.1204, 0.2953, 0.7007], ["H", "8f", 0.173, 0.2939, 0.8023], ["H", "8f", 0.2475, 0.1257, 0.7506]], "relaxed_in": "r²SCAN", "starting_structure": "a calculated one from the Alexandria database"}, "ground_state": {"method": "r²SCAN", "program": "dft", "energy_above_hull_meV_per_atom": 12, "magnetic_order": "none"}, "notes_on_the_results": {"notes": ["By Löwdin's projections in the DFT code, Au's d orbitals hold 9.82 electrons, and dxy + dx²−y² − (dxz + dyz)/2 − dz² is +0.01, with z along the axis of Vzz. These counts move charge from anions to cations, so they compare only between sites with like neighbours, and to about 0.03 electron. A positive imbalance makes Vzz more positive, but uneven p orbitals, which aren't counted, often outweigh it.", "The gradient at Au is less sure than the known error says. Those of linear gold(I) were 11 to 38% too small, and those of square-planar gold(III) up to 1.9 mm/s off, most of all where the measured one is near zero.", "The remaining notes are on the crystal's structure and ground state.", "At its size, the gap in r²SCAN is typically 20 to 40% too narrow, by our tests, and can be under half the real one."]}, "run_times": {"this_property": ["r²SCAN single point with electric field gradients (24 atoms, 98 k-points): 52 s on 4 vCPUs (Intel Xeon).", "r²SCAN single point (24 atoms, 98 k-points): 10 s on 16 vCPUs (Intel Xeon).", "Together these used 6.1 vCPU-minutes."]}}